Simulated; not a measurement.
{"formula": "ZrB12", "space_group": "Fm-3m", "property": "Bader charges", "method": {"name": "r²SCAN, with Bader's analysis of the density", "program": "our DFT code", "known_error": "In our tests on over 100 crystals, our DFT code's and VASP's mean charges of an element differed by 0.01 e in the median, and by about 0.3 e at most, in perchlorates, where our DFT code's match a calculation with all the electrons."}, "notes": ["A Bader charge is not an oxidation state: in a salt it's usually smaller, and in an alloy it also counts how the atoms share the space.", "Our own script averages the atoms' charges, and gives any maximum of the density on a bond between two like atoms of a non-metal or metalloid to those atoms.", "Electrons between the atoms, as in an electride, count as an atom's unless the density has a maximum there."], "structure": {"cell": {"a": 7.393}, "sites": [["Zr", "4a", 0, 0, 0], ["B", "48i", 0.5, 0.1696, 0.1696]], "relaxed_in": "r²SCAN", "starting_structure": "a measured one from the Crystallography Open Database"}, "values": {"mean_charges_e": {"Zr": 2.0, "B": -0.17}, "mean_basin_volumes_Å3": {"Zr": 11.9, "B": 7.4}}, "ground_state": {"method": "r²SCAN", "program": "our DFT code", "energy_above_hull_meV_per_atom": 17, "magnetic_order": "none"}, "run_times": {"this_property": ["Our DFT code, r²SCAN single point with Bader charges (13 atoms, 1,024 k-points): 9 s on 4 vCPUs (AMD EPYC)."]}}